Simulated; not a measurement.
{"film": "amorphous InGaZnO₄ of low density (4.75 g/cm³)", "defect": "one added H", "method": "Plane-wave PAW DFT in VASP 6.6.1, with the potentials In_d, Ga_d_GW, Zn, O and H, at 450 eV, in a periodic amorphous cell of about 72 metal atoms, made self-consistent at the one k-point (¼, ¼, ¼). Each run begins with a rough one in PBEsol, which in a charged cell gives a BRMIX warning, as it starts from neutral atoms. Every run is a single point at a structure that r²SCAN relaxed in our DFT code, in a cell that a learned potential had quenched. A defect's structure is a minimum from a search about one site. It needn't be the lowest there, nor its charge the stable one. The cell has one defect for about 100 O, and a uniform background cancels any charge. Its O are matched to the perfect film's by the least movement, which also names any vacant site, and a distance from the defect is from the nearest of that site and its H. The O K edge is the absorption of X-rays by one O's 1s electron, in the dipole approximation, as the mean of three polarisations. The cell is made self-consistent, without spin, with a whole 1s electron or half of one taken from that O and from the cell, in the meta-GGA r²SCAN or LAK. With that density held, the empty levels are found at four special k-points. A line's energy is its level, plus the cost in total energy of the whole hole in the same functional, plus one constant for each method, which puts crystalline ZnO's highest peak at 537.6 eV, the median of seven published spectra, which span 1.1 eV. Lines are Gaussians, 1 eV wide at half height, and there are no vibrations or excitations of a second electron. Everything is for 528 to 548 eV. The edge is where the cross-section first reaches 0.25 Mb, the mean energy is weighted by it, and a peak is a maximum that stands out by 3% of the highest. An initial-state shift is the depth of r²SCAN's 1s level with no hole, less the mean in the perfect cell. For that, the levels of the half of the atoms that lie furthest from the defect are aligned with the perfect cell's. The O is the hydroxyl's, or at a vacancy the one within 4 Å whose level the vacancy changes most, up or down. It's compared with the O at the same site of the perfect film. A film's spectrum would be the mean over all its O. The initial-state shifts aren't corrected for the charged defect's periodic images or background. In, Ga and Zn count as bonded to O within 2.65, 2.35 and 2.5 Å, and to H within 2.45, 2.2 and 2.25, and H to O within 1.3.", "film's_making": "The film is modelled by 8 cubic, periodic and stoichiometric cells of 168 atoms, with no surface and no hydrogen of their own. A learned potential cooled each from a melt, at 10 K/ps from 1,900 to 700 K, in a swollen box that it then released, which left it less dense, with wider voids. r²SCAN relaxed the cells to zero pressure, though a cube keeps a shear stress of about 1 GPa, and aged them: it put a vacancy (neutral, and +2) or a proton at each O, or a hydride beside each metal atom, relaxed, undid that and relaxed again, and kept any form that was over 0.04 eV lower with no O–O or metal–metal bond. A wider search can still find lower ones. A sputtered or ALD film isn't made so, and its structure may differ.", "known_errors": "At three sites in r²SCAN with a whole hole, a 3×3×3 mesh in place of the four k-points changed the cross-section by 1% on average, and moved the edge and peaks by at most 0.1 eV, though a faint peak can come or go. No larger cell was tried, and no second code has repeated a spectrum.", "lab_check": "Six measured peaks of crystalline β-Ga₂O₃, In₂O₃ and Mg(OH)₂ were compared with our nearest ones. On the scale that we had fixed beforehand, from the highest peaks of ZnO and MgO, r²SCAN's with a whole hole were 1.0 eV off on average, or 30% of the peaks' spacing, which misses our bar of 15%. That matched different peaks of MgO, so after seeing the spectra we set the scale here on ZnO alone. On it the miss is 0.5 eV (15%) with a whole hole in either functional, which is no fresh test. Half a hole does as well on the oxides, but gives no separate first peak in the hydroxide. The heights weren't checked, and we found no measured spectrum of a film like these or of a defect.", "series": "O K edges: added H atoms in amorphous InGaZnO₄ of low density (4.75 g/cm³)", "cell": {"name": "cell 3, site 135", "atoms_with_no_defect": "In24 Ga24 Zn24 O96", "side_Å": 13.65, "film's_density_g/cm³": 4.75}, "charge": "+1", "hydrogen_is": "a hydroxyl", "atoms_within_4_Å_of_the_defect_or_described_below,_by_their_numbers_in_this_cell,_xyz_in_Å": "H 168: 0.00 0.00 0.00; O 153: 0.78 -0.56 0.06; Zn 60: 0.76 -2.15 -1.18; Zn 56: 1.63 -0.95 1.79; In 0: 2.96 0.60 -0.46; O 135: 2.41 2.10 0.86; O 151: -0.64 -2.06 -2.55; O 103: 2.41 0.85 -2.37; O 128: 3.28 -1.00 0.74; O 147: 2.02 0.25 3.26; O 146: 0.97 -3.85 -0.20", "O": "atom 153", "is": "a hydroxyl's O", "neighbours_(and_how_many_O_each_metal_has)": "Zn at 1.96 Å (4 O), Zn at 2.02 Å (4 O), In at 2.52 Å (5 O); H at 0.963 Å", "from_the_defect_Å": 0.96, "in_the_perfect_film": "Zn at 1.90 Å (4 O), Zn at 1.93 Å (4 O), In at 2.08 Å (4 O)", "moved_from_there_Å": 0.19, "initial-state_shift_in_r²SCAN_eV": 1.2, "of_which_the_change_from_the_perfect_film_eV": 1.79, "absorption_in_the_perfect_film": {"cross-section_in_Mb_at_every_0.5_eV_from_528_eV": {"r²SCAN, whole hole": "0.00 0.00 0.00 0.01 0.04 0.14 0.23 0.31 0.44 0.70 0.86 0.85 0.93 0.96 0.90 0.86 0.80 0.75 0.73 0.64 0.52 0.41 0.33 0.32 0.32 0.31 0.31 0.35 0.41 0.43 0.42 0.40 0.36 0.36 0.40 0.42 0.42 0.46 0.53 0.52 0.49", "r²SCAN, half a hole": "0.00 0.00 0.00 0.02 0.07 0.14 0.23 0.32 0.41 0.55 0.72 0.82 0.89 0.97 1.04 1.06 1.07 1.10 1.04 0.93 0.75 0.54 0.45 0.43 0.41 0.37 0.38 0.43 0.48 0.48 0.46 0.41 0.39 0.43 0.47 0.45 0.47 0.53 0.55 0.53 0.54", "LAK, whole hole": "0.00 0.00 0.00 0.01 0.06 0.15 0.24 0.35 0.57 0.80 0.81 0.84 0.92 0.86 0.82 0.83 0.76 0.71 0.71 0.61 0.50 0.39 0.33 0.30 0.29 0.29 0.31 0.35 0.40 0.39 0.37 0.35 0.34 0.37 0.41 0.42 0.44 0.50 0.52 0.48 0.47"}, "peaks_in_eV_(and_Mb)": {"r²SCAN, whole hole": "534.3 (0.97), 542.5 (0.43), 547.2 (0.54)", "r²SCAN, half a hole": "536.5 (1.10), 542.2 (0.49)", "LAK, whole hole": "534.0 (0.92), 542.2 (0.40), 546.9 (0.52)"}, "edge_eV": {"r²SCAN, whole hole": 531.12, "r²SCAN, half a hole": 531.1, "LAK, whole hole": 531.08}, "mean_energy_eV": {"r²SCAN, whole hole": 538.39, "r²SCAN, half a hole": 538.53, "LAK, whole hole": 538.3}}, "absorption_with_the_defect": {"cross-section_in_Mb_at_every_0.5_eV_from_528_eV": {"r²SCAN, whole hole": "0.00 0.00 0.00 0.00 0.00 0.00 0.00 0.00 0.00 0.02 0.10 0.25 0.44 0.69 1.18 1.82 1.94 1.47 1.01 0.76 0.68 0.69 0.70 0.69 0.66 0.59 0.54 0.48 0.42 0.38 0.38 0.37 0.35 0.33 0.32 0.31 0.32 0.33 0.38 0.45 0.49", "r²SCAN, half a hole": "0.00 0.00 0.00 0.00 0.00 0.00 0.00 0.00 0.00 0.01 0.03 0.07 0.16 0.33 0.55 0.74 1.04 1.39 1.39 1.27 1.16 1.09 1.05 1.01 0.95 0.84 0.74 0.68 0.62 0.58 0.54 0.48 0.43 0.40 0.37 0.36 0.34 0.35 0.41 0.46 0.49", "LAK, whole hole": "0.00 0.00 0.00 0.00 0.00 0.00 0.00 0.00 0.01 0.06 0.19 0.31 0.47 0.77 1.34 1.79 1.66 1.21 0.89 0.78 0.76 0.75 0.72 0.73 0.68 0.57 0.50 0.45 0.39 0.35 0.34 0.34 0.32 0.32 0.31 0.30 0.31 0.33 0.39 0.46 0.49"}, "peaks_in_eV_(and_Mb)": {"r²SCAN, whole hole": "535.8 (1.99)", "r²SCAN, half a hole": "536.7 (1.43)", "LAK, whole hole": "535.6 (1.81)"}, "edge_eV": {"r²SCAN, whole hole": 533.51, "r²SCAN, half a hole": 534.31, "LAK, whole hole": 533.24}, "mean_energy_eV": {"r²SCAN, whole hole": 538.96, "r²SCAN, half a hole": 539.84, "LAK, whole hole": 538.89}}, "change_from_the_perfect_film_eV": {"edge": {"r²SCAN, whole hole": 2.39, "r²SCAN, half a hole": 3.21, "LAK, whole hole": 2.17}, "mean energy": {"r²SCAN, whole hole": 0.57, "r²SCAN, half a hole": 1.31, "LAK, whole hole": 0.59}}, "run_times": ["r²SCAN ground state, with core levels and field gradients, in VASP, 2 runs (168 to 169 atoms): 928 to 1,209 s each on 16 vCPUs (AMD EPYC, Intel Xeon).", "r²SCAN single point with a core hole, and its absorption at that density, in VASP, 2 runs (168 to 169 atoms): 2,488 to 2,637 s each on 16 vCPUs (AMD EPYC, Intel Xeon).", "r²SCAN single point with half a core hole, and its absorption at that density, in VASP, 2 runs (168 to 169 atoms): 2,578 to 3,978 s each on 16 vCPUs (AMD EPYC).", "LAK single point with a core hole, and its absorption at that density, in VASP, 2 runs (168 to 169 atoms): 2,794 to 3,766 s each on 16 vCPUs (AMD EPYC).", "LAK ground state, with core levels and field gradients, in VASP, 2 runs (168 to 169 atoms): 839 to 934 s each on 16 vCPUs (AMD EPYC, Intel Xeon)."]}